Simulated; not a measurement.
{"film": "amorphous In–Ga–Zn oxide (In:Ga:Zn = 1:2:1)", "defect": "one H in an oxygen vacancy", "method": "Plane-wave PAW DFT in VASP 6.6.1, with the potentials In_d, Ga_d_GW, Zn, O and H, at 450 eV, in a periodic amorphous cell of about 72 metal atoms, made self-consistent at the one k-point (¼, ¼, ¼). Each run begins with a rough one in PBEsol, which in a charged cell gives a BRMIX warning, as it starts from neutral atoms. Every run is a single point at a structure that r²SCAN relaxed in our DFT code, in a cell that a learned potential had quenched. A defect's structure is a minimum from a search about one site. It needn't be the lowest there, nor its charge the stable one. The cell has one defect for about 100 O, and a uniform background cancels any charge. Its O are matched to the perfect film's by the least movement, which also names any vacant site, and a distance from the defect is from the nearest of that site and its H. r²SCAN and LAK are meta-GGAs, and HSE06 is a screened hybrid. A quadrupole coupling, as NMR sees it, is C_Q = eQV_zz/h, where V_zz is the largest principal value in size of the electric field gradient at the nucleus, with the atoms at rest and no spin. η is that tensor's asymmetry, from 0 to 1, and near 1 the sign of C_Q means little. Q is 2.85783 for ²H, −25.58 for ¹⁷O, 772 for ¹¹⁵In, 107 for ⁷¹Ga and 122 for ⁶⁷Zn, in mb (Pyykkö, Mol. Phys. 116, 1328, 2018), the last good to 8%. The cores are frozen, so their polarisation is left out. The atoms described are any H, any hydroxyl's O, the nearest metal to any H on metal and, where electrons are trapped, the nearby metal or pair of metals whose spheres gain most s electrons in r²SCAN. Beside an H, those must also match the metals that hold the electrons in our DFT code. If that leaves no O or no metal, the most changed one is added, which is that within 4 Å whose 1s level the defect moves most, up or down. In, Ga and Zn count as bonded to O within 2.65, 2.35 and 2.5 Å, and to H within 2.45, 2.2 and 2.25, and H to O within 1.3.", "film's_making": "The film is modelled by 8 cubic, periodic and stoichiometric cells of 171 atoms, with no surface and no hydrogen of their own. A learned potential cooled each from a melt, at 10 K/ps from 1,900 to 700 K, at no pressure. r²SCAN relaxed the cells to zero pressure, though a cube keeps a shear stress of about 1 GPa, and aged them: it put a vacancy (neutral, and +2) or a proton at each O, or a hydride beside each metal atom, relaxed, undid that and relaxed again, and kept any form that was over 0.04 eV lower with no O–O or metal–metal bond. A wider search can still find lower ones. A sputtered or ALD film isn't made so, and its structure may differ.", "known_errors": "Against PySCF's r²SCAN with all electrons in 11 small molecules, the gradients at In, Ga and Zn were on average 10 to 12% too small with the usual potentials, and 2 to 4% with semicore ones, which free the next s and p shells. With either they were about 4% too small at O, and 3% too large at H. In four cells of amorphous InGaZnO₄, semicore potentials raised In's by 10%, Ga's by 9% and Zn's by 4%. No value here is corrected for that. In five defects' cells with the usual potentials, a cutoff of 600 eV or four k-points moved an element's in r²SCAN by under 1% on average. No larger cell was tried, and no second code has repeated a film.", "lab_check": "Against seven measured couplings of Zn, Ga and O in crystalline oxides and hydroxides, r²SCAN's median miss was 20%, which misses our bar of 15%, LAK's 20% and HSE06's 18%. r²SCAN's were 20 to 26% too small at three Ga, 43% at the one Zn, and up to 17% too large at three O. With semicore potentials, which we tried afterwards, its median miss was 18%. We found none at In or H, or in a film.", "series": "Quadrupole couplings: single H atoms in oxygen vacancies in amorphous In–Ga–Zn oxide (In:Ga:Zn = 1:2:1)", "cell": {"name": "cell 6, site 119", "atoms_with_no_defect": "In18 Ga36 Zn18 O99", "side_Å": 13.02, "film's_density_g/cm³": 5.66}, "charge": "−1", "hydrogen_is": "H on metal", "metals_about_the_vacant_site_in_the_perfect_film": "InGa2", "atoms_within_4_Å_of_the_defect_or_described_below,_by_their_numbers_in_this_cell,_xyz_in_Å": "the vacant site: -0.06 -0.49 -3.43; H 170: 0.00 0.00 0.00; In 14: -1.36 0.30 -3.51; Ga 25: 1.22 0.24 -0.97; Ga 39: -0.35 -2.15 -3.15; O 83: 0.30 1.33 -2.28; Ga 53: -1.58 -1.32 0.75; O 129: 1.71 -1.19 -2.13; O 134: -1.24 0.01 2.05; O 133: 1.14 -2.49 -4.35; In 17: 2.50 -0.67 -3.99; O 169: -0.22 -2.53 0.83; O 104: 2.56 -0.72 0.37; Zn 55: 1.42 -1.72 1.62; O 157: -1.14 1.34 -5.43; O 95: -2.68 -0.95 -0.67; O 140: -2.21 2.09 0.01; In 4: -1.17 2.20 1.80; O 87: 2.44 1.70 -0.92; O 154: -1.97 -3.02 -3.70; Ga 44: 0.23 0.54 -6.47; O 124: -0.66 -1.19 6.49; O 159: 1.82 -0.47 -6.07; O 106: 2.53 1.48 -3.91; In 9: -0.90 2.92 -1.47; Ga 33: 0.61 -2.43 -6.13; O 145: -3.49 -0.39 -3.66; O 75: -2.43 1.86 -2.60; O 164: 0.10 -3.79 -2.25; O 130: 0.21 3.47 0.49; Zn 64: -3.37 0.86 -1.00; Zn 57: 3.64 1.01 0.44; Ga 49: 1.97 2.62 -2.48; O 121: 0.72 -1.50 3.49; Ga 34: -0.75 -0.49 3.84", "about_this_form": ["Its H is bonded as at charge +1, and metals nearby trap the two further electrons. Except in Ga-rich films with no In, such forms nearly always lie over their site's form at +1 in HSE06, even with the Fermi level at the conduction edge."], "nuclei": [{"nucleus": "²H of atom 170", "is": "an H on metal", "neighbours_(and_how_many_O_each_metal_has)": "Ga at 1.58 Å (4 O), Ga at 2.20 Å (4 O); nearest O at 2.39 and 2.66 Å", "C_Q_MHz": {"r²SCAN": 0.078, "LAK": 0.082, "HSE06": 0.079}, "η": {"r²SCAN": 0.05, "LAK": 0.05, "HSE06": 0.06}}, {"nucleus": "¹⁷O of atom 83", "is": "the most changed O within 4 Å", "neighbours_(and_how_many_O_each_metal_has)": "Ga at 1.94 Å (4 O), Ga at 2.12 Å (5 O), In at 2.15 Å (6 O), In at 2.30 Å (4 O)", "from_the_defect_Å": 2.18, "in_the_perfect_film": "Ga at 1.81 Å (4 O), Ga at 1.88 Å (4 O), In at 2.30 Å (6 O)", "moved_from_there_Å": 1.94, "in_the_perfect_film_in_r²SCAN": {"C_Q_MHz": 5.19, "η": 0.1}, "C_Q_MHz": {"r²SCAN": 1.15, "LAK": 0.99, "HSE06": 1.23}, "η": {"r²SCAN": 0.53, "LAK": 0.61, "HSE06": 0.61}}, {"nucleus": "⁷¹Ga of atom 25", "is": "the nearest metal to an H on metal", "neighbours": "O at 1.90, 1.91, 1.94 and 2.12 Å; H at 1.58 Å; nearest metal Zn at 2.90 Å", "from_the_defect_Å": 1.58, "in_the_perfect_film": "O at 1.81, 1.85, 1.86 and 1.88 Å; nearest metal Zn at 2.75 Å", "moved_from_there_Å": 0.42, "in_the_perfect_film_in_r²SCAN": {"C_Q_MHz": -16.8, "η": 0.98}, "C_Q_MHz": {"r²SCAN": -17.5, "LAK": -17.3, "HSE06": -17.8}, "η": {"r²SCAN": 0.39, "LAK": 0.39, "HSE06": 0.38}}, {"nucleus": "¹¹⁵In of atom 14", "is": "a metal with a share of the trapped electrons", "neighbours": "O at 2.10, 2.19, 2.25 and 2.30 Å; nearest metal Ga at 2.67 Å", "from_the_defect_Å": 1.52, "in_the_perfect_film": "O at 2.02, 2.04, 2.05 and 2.06 Å; nearest metal Ga at 3.21 Å", "moved_from_there_Å": 0.61, "s_electrons_gained_in_r²SCAN": 0.08, "in_the_perfect_film_in_r²SCAN": {"C_Q_MHz": -180, "η": 0.45}, "C_Q_MHz": {"r²SCAN": -365, "LAK": -377, "HSE06": -388}, "η": {"r²SCAN": 0.31, "LAK": 0.29, "HSE06": 0.29}}, {"nucleus": "⁷¹Ga of atom 39", "is": "a metal with a share of the trapped electrons", "neighbours": "O at 1.91, 1.92 and 1.95 Å; nearest metal In at 2.67 Å", "from_the_defect_Å": 1.71, "in_the_perfect_film": "O at 1.84, 1.85, 1.88 and 1.91 Å; nearest metal Zn at 2.88 Å", "moved_from_there_Å": 0.2, "s_electrons_gained_in_r²SCAN": 0.08, "in_the_perfect_film_in_r²SCAN": {"C_Q_MHz": 33.0, "η": 0.53}, "C_Q_MHz": {"r²SCAN": 26.1, "LAK": 26.9, "HSE06": 27.1}, "η": {"r²SCAN": 0.82, "LAK": 0.9, "HSE06": 0.84}}], "other_atoms_within_4_Å": {"columns": "the atom (and its neighbours), its distance from the defect in Å, C_Q in MHz in the perfect film in r²SCAN, the same here in r²SCAN, LAK and HSE06, and η here in r²SCAN", "rows": ["Ga 53 (4 O and 1 H, was 4 O) 2.20 -15.0 27.4 27.9 28.5 0.81", "O 129 (In2Ga) 2.31 3.65 3.33 3.23 3.48 0.27", "O 134 (In2Ga2) 2.39 -2.75 2.95 2.80 3.00 0.83", "O 133 (InGa2Zn) 2.51 1.64 1.55 1.51 1.59 0.52", "In 17 (6 O) 2.63 -212 243 240 257 0.91", "O 169 (InGaZn) 2.67 5.37 5.54 5.08 5.81 0.57", "O 104 (InGaZn2) 2.68 -1.90 2.46 2.30 2.55 0.89", "Zn 55 (4 O) 2.75 26.0 24.4 24.9 24.6 0.50", "O 157 (InGa2) 2.92 5.85 5.95 5.54 6.18 0.71", "O 95 (GaZn2) 2.92 4.50 4.13 3.98 -4.25 0.98", "O 140 (In2Zn2) 3.04 -2.17 1.74 -1.64 1.88 0.98", "In 4 (6 O) 3.07 208 218 216 230 0.58", "O 87 (Ga2Zn) 3.11 5.29 4.05 3.74 4.29 0.86", "O 154 (Ga2Zn) 3.17 4.55 3.74 3.43 3.95 0.68", "Ga 44 (5 O) 3.22 8.0 6.1 6.2 6.2 0.28", "O 124 (Ga2Zn) 3.24 4.07 3.86 3.63 4.02 0.88", "O 159 (InGa3) 3.25 2.15 2.94 2.87 3.02 0.77", "O 106 (InGa2) 3.30 5.63 5.72 5.25 5.98 0.39", "In 9 (6 O) 3.39 382 238 234 251 0.68", "Ga 33 (5 O) 3.39 -17.6 16.3 16.5 16.9 0.81", "O 145 (InGaZn) 3.44 5.60 4.91 4.60 5.08 0.75", "O 75 (In2Zn2) 3.44 1.65 -2.16 -2.07 -2.21 0.52", "O 164 (InGaZn) 3.50 2.03 2.79 2.61 2.95 0.40", "O 130 (In3Ga) 3.51 3.05 -2.87 -2.70 -2.94 0.76", "Zn 64 (5 O) 3.62 9.7 11.6 11.8 11.8 0.62", "Zn 57 (4 O) 3.80 -15.7 -12.9 -13.1 -13.5 0.17", "Ga 49 (5 O, was 4 O) 3.84 14.1 -11.4 -11.5 -11.9 1.00", "O 121 (Ga2Zn) 3.87 5.24 5.33 4.85 5.53 0.68", "Ga 34 (4 O) 3.94 18.3 22.1 22.1 22.7 0.12"]}, "run_times": ["r²SCAN ground state, with core levels and field gradients, in VASP, 2 runs (171 atoms): 851 to 1,251 s each on 16 vCPUs (AMD EPYC).", "LAK ground state, with core levels and field gradients, in VASP (171 atoms): 780 s on 16 vCPUs (AMD EPYC).", "HSE06 ground state, with core levels and field gradients, in VASP (171 atoms): 3,153 s on 16 vCPUs (AMD EPYC)."]}